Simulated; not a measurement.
{"material": "I4/mmm ZrH₂(101) on Pm-3m ScRh₃(100)", "family": "joints between two conductors", "design": {"substrate": "ScRh3", "film": "ZrH2", "fit": 1}, "method": "One abrupt interface between two stoichiometric slabs in vacuum, at 0 K, with the film strained to the substrate. Indices are on the axes of each space group's standard setting. Each crystal was relaxed beforehand in r²SCAN+rVV10 in VASP. The learned potential PET-MAD ranked its faces and endings, and with D3 chose the arrangement, and but for magnetic metals and some other magnets set the film's thinning and inner displacements and each slab's far face, which DFT holds as they are. r²SCAN+rVV10 in our DFT code (PAW, 480 eV, dipole correction) relaxed up to 6 Å on each side of the interface, and the same atoms of each slab alone, for up to three pairs of endings. The values are those of the pair with the highest work of separation less the cost of its two cuts, which is the potential's less what the bare slabs gain in DFT.", "check_against_measurements": {"summary": "The works were compared with published values for 30 pairs. The 6 pairs of solid elements, whose values rest on estimated surface energies, were 0.27 J/m² off (root mean square), but the 24 of a metal on a carbide, nitride or boride, mostly measured as liquid drops and then raised by 28% (the median by which the solid metals' calculated surface energies exceed their liquids' measured surface tensions), were 1.3 J/m² too high on average, and their differences hardly beat predicting none (1.15 against 1.26 J/m²). The work functions of 41 faces, nearly all of elements, were 0.31 eV off, and 0.11 eV too low on average. Works between other compounds, and the distance, are unchecked. About a fifth of the library was added after this comparison: most of its magnets, ordered alloys and semimetals, every crystal of over 24 atoms, and those with Pr, Nd or a noble gas.", "properties": {"work of separation": {"bar": "missed, with an error in a change of 1.18 J/m², against a bar of 0.45 and 1.44 for predicting no change", "least_change_taken_as_resolved": "1.45 J/m²"}, "contact potential": {"bar": "missed, with an error in a change of 0.41 eV, against a bar of 0.30 and 0.82 for predicting no change", "least_change_taken_as_resolved": "0.45 eV"}}}, "warnings": ["Nothing tests how far the two crystals would react in time, or whether this interface could be grown. Other faces, endings or oxygen contents can give very different values."], "substrate": {"formula": "ScRh3", "space_group": "Pm-3m", "lattice_lengths_A": [3.891, 3.891, 3.891], "face": "(100)", "cells_in_the_ending": 1, "outer_planes_before_relaxing": "Rh₂, ScRh at 1.9 Å", "on_the_relaxed_bare_face": "each element's outermost atom lies at a depth of 0.0 Å for Rh and 1.8 Å for Sc", "bare_work_function_eV": 4.94}, "film": {"formula": "ZrH2", "space_group": "I4/mmm", "lattice_lengths_A": [3.508, 3.508, 4.443], "face": "(101)", "cells_in_the_ending": 1, "outer_planes_before_relaxing": "H, Zr at 0.7 Å, H at 1.4 Å, H at 2.8 Å", "on_the_relaxed_bare_face": "each element's outermost atom lies at a depth of 0.0 Å for H and 0.9 Å for Zr", "note": "The lattice lengths are the unstrained crystal's, and the bare levels the strained film's.", "bare_work_function_eV": 3.77}, "fit": "6 cells of ZrH₂(101) on 4 of ScRh₃(100), with [10-1] along [011], in 60.6 Å² and 120 atoms; the film is strained by +4.6% and −2.8% in the plane and −0.8% along its normal", "values": {"work_of_separation_J_per_m2": 4.12, "shortest_distance_across_A": 1.75, "contact_potential_eV": -1.18}, "standard_errors": {}, "definitions": {"work_of_separation_J_per_m2": "The energy to part the interface into two relaxed slabs, with the film still strained.", "shortest_distance_across_A": "The shortest distance between an atom of the substrate and one of the film.", "contact_potential_eV": "The film's work function less the substrate's, on the bare faces that join."}, "search": ["the learned potential PET-MAD, with D3's dispersion, relaxed 32 placings of 2 pairs of endings, and has a work of separation of 4.08 J/m² for this one", "ScRh₃ ends, before relaxing and in one cell of its face, in Rh₂, ScRh at 1.9 Å", "ZrH₂ ends, before relaxing and in one cell of its face, in H, Zr at 0.7 Å, H at 1.4 Å, H at 2.8 Å"], "other_endings": ["in the same DFT with ScRh₃ ending in ScRh, Rh₂ at 1.9 Å, which ranks 0.86 J/m² behind: contact potential −0.67 eV and work of separation 3.24 J/m², with a bare work function of 4.43 eV for ScRh₃ and H–Rh nearest across (its joined cell's furthest atom, of H, moved 0.36 Å)"], "bonding": "shortest distance across 1.75 Å (H–Rh, the film's atom first); contacts within 1.17 times their covalent radii and 0.7 Å of both atoms' shortest: H–Rh 13.2 per nm² at 1.75–1.89 Å, Zr–Rh 1.7 per nm² at 2.58 Å", "structure": {"cell_A": [[3.891, 3.891, 0.0], [-7.782, 7.782, 0.0], [0.0, 0.0, 34.56]], "symbols": "Sc Rh Rh Rh Sc Rh Rh Rh Sc Rh Rh Rh Sc Rh Rh Rh Sc Rh Rh Rh Sc Rh Rh Rh Sc Rh Rh Rh Sc Rh Rh Rh Sc Rh Rh Rh Sc Rh Rh Rh Sc Rh Rh Rh Sc Rh Rh Rh H Zr H H Zr H H Zr H H Zr H H Zr H H Zr H H Zr H H Zr H H Zr H H Zr H H Zr H H Zr H H Zr H H Zr H H Zr H H Zr H H Zr H H Zr H H Zr H H Zr H H Zr H H Zr H H Zr H H Zr H", "substrate_atoms": 48, "positions_from_the_learned_potential_A": [[-3.89, 3.89, 6.78], [-1.94, 5.84, 6.81], [-3.89, 5.84, 8.69], [-1.95, 3.89, 8.69], [-3.89, 3.89, 10.63], [-1.95, 5.84, 10.62], [-3.89, 5.84, 12.56], [-1.94, 3.89, 12.57], [-3.89, 3.9, 14.46], [-1.94, 5.83, 14.54], [-3.93, 5.84, 16.45], [-1.93, 3.93, 16.48], [-3.89, 7.78, 6.78], [-5.83, 5.84, 6.81], [-3.89, 9.73, 8.69], [-1.95, 7.78, 8.69], [-3.89, 7.78, 10.63], [-5.84, 5.84, 10.62], [-3.89, 9.73, 12.56], [-1.94, 7.78, 12.56], [-3.89, 7.78, 14.43], [-5.82, 5.85, 14.54], [-3.92, 9.67, 16.44], [-2.01, 7.75, 16.45], [-7.78, 7.78, 6.78], [-5.83, 9.73, 6.81], [0.0, 1.95, 8.69], [-5.84, 7.78, 8.69], [-0.0, 0.0, 10.63], [1.94, 1.95, 10.62], [-0.0, 1.95, 12.57], [-5.84, 7.78, 12.56], [0.0, 0.01, 14.46], [1.94, 1.96, 14.54], [0.03, 1.96, 16.48], [-5.84, 7.75, 16.45], [0.0, 3.89, 6.78], [-1.94, 1.95, 6.81], [0.0, 5.84, 8.69], [1.95, 3.89, 8.69], [-0.0, 3.89, 10.63], [-1.95, 1.95, 10.62], [-0.0, 5.83, 12.57], [1.94, 3.89, 12.57], [0.0, 3.9, 14.51], [1.92, 5.82, 14.52], [0.03, 5.93, 16.48], [2.03, 3.91, 16.48], [-2.7, 6.42, 27.78], [-1.36, 7.76, 26.92], [-3.86, 5.26, 26.29], [-1.18, 7.93, 24.9], [-3.69, 5.43, 24.16], [-2.31, 6.81, 23.5], [-3.56, 5.56, 22.1], [-2.19, 6.94, 21.45], [-0.83, 8.3, 20.76], [-2.12, 7.0, 19.4], [-1.45, 5.14, 18.7], [-3.3, 5.81, 18.14], [-2.05, 9.67, 27.78], [-4.6, 7.11, 26.92], [-3.21, 8.5, 26.29], [-4.42, 7.28, 24.9], [-3.04, 8.67, 24.16], [-5.55, 6.16, 23.5], [-2.9, 8.81, 22.1], [-5.42, 6.29, 21.42], [-4.06, 7.64, 20.7], [-5.38, 6.32, 19.34], [-0.71, 8.28, 18.64], [-2.64, 9.05, 17.64], [-5.29, 9.02, 27.78], [-3.95, 10.35, 26.92], [-6.45, 7.85, 26.29], [-3.77, 10.53, 24.9], [-6.28, 8.02, 24.16], [-4.9, 9.4, 23.5], [-6.14, 8.15, 22.1], [-4.76, 9.52, 21.45], [-3.41, 10.88, 20.75], [-4.7, 9.58, 19.4], [-3.99, 7.7, 18.53], [-5.88, 8.4, 18.13], [3.14, 4.48, 27.78], [0.59, 1.92, 26.92], [1.98, 3.31, 26.29], [0.76, 2.1, 24.9], [2.15, 3.48, 24.16], [-0.36, 0.97, 23.5], [2.28, 3.61, 22.11], [-0.24, 1.1, 21.46], [1.12, 2.45, 20.8], [-0.18, 1.16, 19.42], [-3.41, 10.99, 18.63], [2.49, 3.88, 18.18], [-0.1, 3.83, 27.78], [1.23, 5.16, 26.92], [-1.27, 2.66, 26.29], [1.41, 5.34, 24.9], [-1.09, 2.83, 24.16], [0.28, 4.21, 23.5], [-0.96, 2.96, 22.11], [0.41, 4.33, 21.46], [1.76, 5.69, 20.76], [0.45, 4.37, 19.38], [1.22, 2.46, 18.7], [-0.74, 3.16, 17.67], [0.55, 7.07, 27.78], [-2.01, 4.51, 26.92], [-0.62, 5.9, 26.29], [-1.83, 4.69, 24.9], [-0.44, 6.08, 24.16], [-2.96, 3.56, 23.5], [-0.32, 6.21, 22.11], [-2.83, 3.69, 21.47], [-1.47, 5.04, 20.8], [-2.76, 3.74, 19.42], [1.85, 5.76, 18.64], [-0.03, 6.41, 18.17]], "relaxed_positions_A": [[-3.89, 3.89, 6.78], [-1.94, 5.84, 6.81], [-3.89, 5.84, 8.69], [-1.95, 3.89, 8.69], [-3.89, 3.89, 10.63], [-1.95, 5.84, 10.62], [-3.89, 5.83, 12.56], [-1.94, 3.89, 12.57], [-3.89, 3.88, 14.46], [-1.94, 5.83, 14.53], [-3.93, 5.84, 16.44], [-1.93, 3.93, 16.48], [-3.89, 7.78, 6.78], [-5.83, 5.84, 6.81], [-3.89, 9.73, 8.69], [-1.95, 7.78, 8.69], [-3.89, 7.78, 10.63], [-5.84, 5.84, 10.62], [-3.89, 9.74, 12.56], [-1.94, 7.78, 12.56], [-3.9, 7.78, 14.41], [-5.83, 5.85, 14.52], [-3.91, 9.67, 16.42], [-2.01, 7.76, 16.43], [-7.78, 7.78, 6.78], [-5.83, 9.73, 6.81], [0.0, 1.95, 8.69], [-5.84, 7.78, 8.69], [-0.0, 0.0, 10.63], [1.94, 1.95, 10.62], [-0.0, 1.95, 12.57], [-5.85, 7.78, 12.56], [-0.02, 0.01, 14.46], [1.93, 1.96, 14.53], [0.03, 1.95, 16.48], [-5.83, 7.75, 16.44], [0.0, 3.89, 6.78], [-1.94, 1.95, 6.81], [0.0, 5.84, 8.69], [1.95, 3.89, 8.69], [-0.0, 3.89, 10.63], [-1.95, 1.95, 10.62], [-0.01, 5.83, 12.56], [1.94, 3.89, 12.56], [-0.0, 3.89, 14.5], [1.92, 5.82, 14.51], [0.01, 5.89, 16.5], [2.0, 3.89, 16.5], [-2.74, 6.37, 27.79], [-1.4, 7.71, 26.93], [-3.9, 5.21, 26.3], [-1.22, 7.88, 24.91], [-3.73, 5.38, 24.17], [-2.35, 6.76, 23.5], [-3.57, 5.55, 22.12], [-2.18, 6.94, 21.45], [-0.82, 8.3, 20.73], [-2.1, 7.02, 19.41], [-1.42, 5.15, 18.69], [-3.26, 5.86, 18.09], [-2.09, 9.62, 27.79], [-4.64, 7.06, 26.93], [-3.25, 8.45, 26.3], [-4.47, 7.24, 24.91], [-3.08, 8.62, 24.17], [-5.59, 6.11, 23.5], [-2.91, 8.79, 22.11], [-5.42, 6.29, 21.41], [-4.05, 7.65, 20.69], [-5.35, 6.35, 19.33], [-0.69, 8.32, 18.62], [-2.6, 9.09, 17.64], [-5.33, 8.97, 27.79], [-4.0, 10.3, 26.93], [-6.5, 7.8, 26.3], [-3.82, 10.48, 24.91], [-6.32, 7.97, 24.17], [-4.95, 9.35, 23.5], [-6.15, 8.13, 22.12], [-4.76, 9.53, 21.45], [-3.4, 10.88, 20.73], [-4.68, 9.6, 19.4], [-3.94, 7.75, 18.54], [-5.84, 8.44, 18.08], [3.1, 4.43, 27.79], [0.54, 1.87, 26.93], [1.93, 3.26, 26.3], [0.72, 2.05, 24.91], [2.11, 3.43, 24.17], [-0.41, 0.92, 23.5], [2.27, 3.59, 22.12], [-0.23, 1.09, 21.46], [1.13, 2.45, 20.78], [-0.17, 1.17, 19.43], [-3.37, 11.02, 18.61], [2.53, 3.93, 18.16], [-0.15, 3.78, 27.79], [1.19, 5.11, 26.93], [-1.31, 2.61, 26.3], [1.37, 5.29, 24.91], [-1.13, 2.79, 24.17], [0.24, 4.16, 23.5], [-0.98, 2.94, 22.13], [0.41, 4.33, 21.44], [1.77, 5.69, 20.74], [0.48, 4.4, 19.38], [1.23, 2.5, 18.7], [-0.7, 3.2, 17.68], [0.5, 7.02, 27.79], [-2.05, 4.46, 26.93], [-0.66, 5.85, 26.3], [-1.87, 4.64, 24.91], [-0.49, 6.03, 24.17], [-3.0, 3.51, 23.5], [-0.33, 6.19, 22.12], [-2.83, 3.69, 21.46], [-1.47, 5.05, 20.78], [-2.75, 3.75, 19.43], [1.89, 5.81, 18.66], [0.01, 6.45, 18.15]], "largest_force_eV_per_A": 0.043}, "run_times": ["structure search with the learned potential PET-MAD and D3 (120 atoms): 169 s on 16 vCPUs (AMD EPYC).", "r²SCAN+rVV10 relaxation of a slab in our DFT code, 5 runs (48 to 120 atoms): 29 to 397 s each on 16 vCPUs (AMD EPYC, Intel Xeon).", "r²SCAN+rVV10 single point of a slab in our DFT code, 5 runs (48 to 120 atoms): 67 to 311 s each on 16 vCPUs (Intel Xeon)."]}